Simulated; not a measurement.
{"formula": "TaNiAu2", "space_group": "P4mm", "property": "orbital make-up of the electronic states", "method": {"name": "r²SCAN, with Löwdin's projections of the states", "program": "our DFT code", "known_error": "In our tests on 61 crystals, our DFT code and VASP agreed within 0.05 eV on a centre and 1 point on a share nine times in ten, but another choice of orbitals often changes a share by 10 to 60% of itself, and typically moves a centre by 0.1 eV, or by 0.3 for an early metal's d and 0.7 for a metal's p."}, "notes": ["Our DFT code projects the states on free atoms' orbitals, made orthogonal by Löwdin's method, and our own script averages over energy, so counts and shares are approximate.", "A shell's centre is the mean energy of the middle 80% of its filled states, over all its element's atoms, and its marks are the means around their 10% and 90% points. Its count includes its share of the bonds, so a formally empty shell has one too.", "Energies are from the Fermi level, and states are counted down to −12 eV, or −17 for Ta 5d. A shell may have gaps between its marks, so its centre is a mean and needn't be a level. Weight in a distant band can pull a mark far out, and the centre too.", "Densities of states are of both spins, and are converged to about 5%, except beside narrow peaks and in dips. Those at the Fermi level are averaged over about 0.1 eV, so beside a steep edge they take in its tail.", "The rest of the states lies in shells that aren't named, such as most elements' outer s, or in no orbital, as between the atoms. Most metals' empty p shells aren't projected on, so their neighbours' counts and shares take in part of that weight.", "These states are calculated without spin–orbit coupling, which would split Au 5d and Ta 5d."], "structure": {"cell": {"a": 2.876, "c": 7.606}, "sites": [["Ta", "1a", 0, 0, 0], ["Ni", "1b", 0.5, 0.5, 0.2163], ["Au", "1a", 0, 0, 0.4459], ["Au", "1b", 0.5, 0.5, 0.7297]], "relaxed_in": "r²SCAN", "starting_structure": "a calculated one from the Alexandria database"}, "values": {"filled_shells": {"Ta 5d": {"electrons_per_atom": 4.1, "centre_eV": -2.69, "lower_mark_eV": -5.8, "upper_mark_eV": -0.4}, "Ni 3d": {"electrons_per_atom": 8.8, "centre_eV": -1.9, "lower_mark_eV": -3.7, "upper_mark_eV": -0.7}, "Au 5d": {"electrons_per_atom": 9.7, "centre_eV": -4.79, "lower_mark_eV": -6.7, "upper_mark_eV": -2.5}}, "states_at_the_fermi_level_per_eV_per_atom": 0.61, "mean_states_per_eV_per_atom_in_ranges_from_the_fermi_level": {"−1.5 to 0 eV": 1.08, "−0.3 to 0 eV": 0.63, "0 to 0.3 eV": 0.61, "0 to 1.5 eV": 0.49}, "shares_at_the_fermi_level_percent": {"Ta 5d": 40, "Ni 3d": 28, "Au 5d": 9, "the rest": 23}, "states_at_the_fermi_level_per_eV_per_atom_of_its_element": {"Ta 5d": 0.98, "Ni 3d": 0.68, "Au 5d": 0.12}}, "ground_state": {"method": "r²SCAN", "program": "our DFT code", "energy_above_hull_meV_per_atom": 90, "magnetic_order": "none"}, "notes_on_the_results": {"notes": ["Within 1.5 eV of the Fermi level the density of states, per eV and atom and averaged over about 0.1 eV, is highest (2.16) at −1.45 eV. It stays above half of that from −1.63 to −1.02 eV, which reaches beyond those 1.5 eV. Within 1.5 eV of the Fermi level it is lowest (0.26) at +1.35 eV."]}, "run_times": {"this_property": ["Our DFT code, r²SCAN single point with density of states (4 atoms, 720 k-points, 4,761-point k-mesh for the density of states): 38 s on 4 vCPUs (AMD EPYC)."]}}